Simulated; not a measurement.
{"formula": "Ag3BiO3", "space_group": "I4_1", "property": "point defect", "of": {"defect": "Co on Bi's site", "site": ["Bi", "8b", 0.0986, 0.7783, 0.6299]}, "method": {"name": "HSE06 supercell at one k-point, with the atoms held where r²SCAN left them after a search in PBEsol, and corrected for its size", "program": "VASP 6.6.1, with our DFT code for the band gap and the permittivities, and pydefect 0.10.1 for the correction", "known_error": "Twelve levels of V to Ni in five semiconductors, none an oxide or halide, lay 0.2 eV too near the valence band on average and up to 0.75."}, "notes": ["An electron that might trap itself beside it wasn't sought. Only the nearest neighbours are listed, so longer bonds may be left out.", "In such a compound of Bi, HSE06's gap may be too wide as well as too narrow, and the levels' depths err with it.", "The remaining notes are on the crystal's structure and ground state.", "r²SCAN puts Cu's and Ag's filled d levels too high, so such a compound's gap is typically 0.8 to 1.5 eV too narrow, and can close."], "caution": "Some of these results are doubtful; see the notes after them.", "structure": {"cell": {"a": 14.276, "c": 8.783}, "sites": [["Ag", "8b", 0.0001, 0.2295, 0], ["Ag", "8b", 0.0263, 0.5886, 0.1168], ["Ag", "8b", 0.054, 0.4095, 0.7849], ["Ag", "8b", 0.0595, 0.9169, 0.2253], ["Ag", "8b", 0.1449, 0.1965, 0.7666], ["Ag", "8b", 0.1492, 0.7158, 0.2464], ["Bi", "8b", 0.0986, 0.7783, 0.6299], ["Bi", "8b", 0.0994, 0.2716, 0.3777], ["O", "8b", 0.0376, 0.9075, 0.6637], ["O", "8b", 0.0354, 0.3994, 0.3377], ["O", "8b", 0.0443, 0.2822, 0.6525], ["O", "8b", 0.0429, 0.7945, 0.3617], ["O", "8b", 0.1254, 0.245, 0.1317], ["O", "8b", 0.1277, 0.7558, 0.8762]], "relaxed_in": "r²SCAN", "starting_structure": "a measured one from the Crystallography Open Database"}, "values": {"host_band_gap_eV": 2.62, "stable_charges": [0, -1, -4], "transition_levels": [{"charges": "0/-1", "above_valence_band_eV": 0.98, "below_conduction_band_eV": 1.64}, {"charges": "-1/-4", "above_valence_band_eV": 2.47, "below_conduction_band_eV": 0.14}]}, "ground_state": {"method": "r²SCAN", "program": "our DFT code", "energy_above_hull_meV_per_atom": 3, "magnetic_order": "none"}, "notes_on_the_results": {"notes": ["Charges from +2 to −4 were calculated, in a supercell of 112 atoms whose images lie 11.0 Å apart. There, at one mean-value k-point, away from Γ, VASP relaxed 42 defect structures with PBEsol, and then, with r²SCAN, the best at each charge that the defect held. A relaxation stops, often at its first step in the second functional, once it is predicted to gain under 4 meV more in the first or 8 meV in the second, and that gain is counted. One that runs out of steps may have up to 50 meV left. The size correction (after Kumagai and Oba) uses a static permittivity of 15.0 to 17.0 by axis. Of two sites it is on the one that is lowest at a charge of 0, by 0.14 eV in PBEsol. Its other charges were started only there, and on another site its levels may differ.", "VASP then ran HSE06 on seven of the defect's structures and on the perfect cell, with the atoms held. Those are the states that were stable in r²SCAN or might become so, with any other spin that lay lowest in PBEsol but that neither of the two could hold, and the hybrid hasn't tested any other charge. The valence-band top is the perfect cell's highest level, moved by r²SCAN's step from its k-point to the true top, and the gap of 2.6 eV is HSE06's by our DFT code. These values leave out spin–orbit coupling, which narrows the ground state's gap by 0.08 eV.", "As the Fermi level rises through the gap, the defect's charge goes from 0 to −1, then −4. (0/−1) lies 0.98 eV above the valence-band top and 1.64 eV below the conduction-band bottom. (−1/−4) lies 2.47 eV above the valence-band top and 0.14 eV below the conduction-band bottom. It takes more than one electron at once (negative U), and there the charge −2 lies 0.35 eV higher and −3 lies 0.17 eV higher. No positive state was found to be stable in the gap (though the crossing (+1/0) lies only 0.39 eV inside the valence band).", "Counting from the valence-band top, the study from r²SCAN's energies, in the same gap, has (+1/0) at 0.34 eV; (0/−1) at 1.38 eV; (−1/−3) at 2.48 eV.", "At a charge of 0, with four unpaired electrons and 79% of the atoms' spin on one Co, it has 4 O at 1.77 to 2.17 Å, where Bi had 4 O at 2.06 to 2.50 Å, and lies 0.4 Å off the site. At a charge of −1, with three unpaired electrons and 92% of the atoms' spin on one Co, it has 5 O at 1.89 to 2.25 Å, where Bi had 4 O at 2.06 to 2.50 Å, and lies 0.3 Å off the site. At a charge of −4, with four unpaired electrons and 73% of the atoms' spin on one Co, it has 4 O at 1.94 to 2.05 Å, where Bi had 4 O at 2.06 to 2.50 Å (of which 1 O is now 2.75 Å away), and lies 0.4 Å off the site, and one O atom has moved 1.6 Å off its site.", "In HSE06 some of the charge is in a band at a charge of +2, so that state is left out.", "At a charge of +1, HSE06 leaves a force of 0.8 eV/Å, net of any in the perfect cell, on an atom of a localised state that misses being stable by 0.39 eV, so that state might gain up to some tenths of an eV by relaxing.", "At a charge of +2 at least one starting structure didn't settle, or rearranged the whole cell, and is left out. Where Co has a partly filled d or f shell, its levels are less sure, since its structures and spins come from semilocal functionals, and a hybrid too can misplace such a shell. That near the conduction-band bottom, and at so high a charge, (−1/−4) may not lie in the gap at all, given the error of the correction for the cell's size.", "In r²SCAN another spin lay about as low at a charge of +1. The hybrid may not have been run with that spin, so such a charge may be more stable than it seems here."]}, "run_times": {"this_property": ["Our DFT code, HSE06 single point with band energies (56 atoms, 2×2×2 k-mesh, bands at 2 k-points): 8.8 min on 32 vCPUs (Intel Xeon).", "Our DFT code, r²SCAN single point with band energies (56 atoms, 24 k-points, bands at 4 k-points): 39 s on 16 vCPUs (Intel Xeon).", "Our DFT code, r²SCAN DFPT Γ-point phonons, permittivity and Born charges with their ground state (56 atoms, 3×3×3 k-mesh, further k-points of its own for the field's response): 21 min on 16 vCPUs (Intel Xeon).", "pydefect, finite-size charge corrections, 53 runs: 2 to 4 s each on 4 vCPUs (AMD EPYC), summing to 2.1 min.", "Its runs, timed or not, include those on the perfect crystal, and the semilocal search for the defect's structures."]}}